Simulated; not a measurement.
{"formula": "Li2Si2O5", "space_group": "Pbcn", "property": "dielectric response", "method": {"name": "r²SCAN perturbation theory, at 0 K", "program": "dft", "known_error": "In our tests against measurements, in r²SCAN, electronic permittivities of main-group and closed-shell compounds were typically 4% too high (65 crystals), and static ones under 20 were 4% off (85, mostly measured at room temperature)."}, "notes": ["The indices and the reflectance, at normal incidence, hold well below the gap and above the vibrations, and the polarisability is by Clausius and Mossotti's relation. A single permittivity is a mean over directions, and the single index and the reflectance follow from the mean electronic permittivity. The principal indices are listed lowest first, and the birefringence is their spread.", "Tensors have x along a and y in the plane of a and b, and a Born tensor is that of the atom at its site's listed position, with a row for each direction of the field. An element's sites are numbered in the structure's order.", "The listed frequencies are harmonic, at Γ and transverse, with each degenerate set given once. Stability away from Γ wasn't calculated.", "The remaining notes are on the crystal's structure and ground state.", "The gap in r²SCAN is typically 20 to 30% too narrow, by our tests."], "values": {"static_permittivity": 5.18, "electronic_permittivity": 2.45, "ionic_permittivity": 2.73, "refractive_index": 1.57, "principal_refractive_indices": [1.552, 1.571, 1.572], "birefringence": 0.021, "reflectance_below_the_gap": 0.049, "electronic_polarisability_Å3_per_formula_unit": 7.71, "static_permittivity_tensor": [[4.72, 0, 0], [0, 5.66, 0], [0, 0, 5.16]], "electronic_permittivity_tensor": [[2.41, 0, 0], [0, 2.47, 0], [0, 0, 2.47]], "born_charges_e": [{"site": "Li", "mean": 1.04, "tensor": [[1.05, 0.02, -0.05], [-0.04, 1.04, 0.02], [0.05, 0, 1.02]]}, {"site": "Si", "mean": 3.16, "tensor": [[2.99, 0.24, 0.16], [-0.23, 3.22, -0.05], [0.09, 0.05, 3.26]]}, {"site": "O1", "mean": -1.74, "tensor": [[-1.3, 0, -0.79], [0, -1.1, 0], [-0.6, 0, -2.82]]}, {"site": "O2", "mean": -1.61, "tensor": [[-1.65, 0.11, 0.31], [0.03, -1.47, -0.12], [0.27, -0.17, -1.71]]}, {"site": "O3", "mean": -1.72, "tensor": [[-1.75, 0.58, 0.09], [0.61, -2.24, 0.04], [0.08, 0.08, -1.16]]}], "infrared_active_frequencies_cm-1": [80, 92, 162, 200, 249, 264, 268, 291, 321, 340, 345, 356, 363, 371, 405, 413, 416, 431, 454, 470, 475, 499, 501, 539, 542, 549, 567, 620, 763, 786, 935, 937, 956, 995, 1039, 1101, 1134, 1179], "permittivity_that_each_adds": [0.01, 0.01, 0.0, 0.01, 0.02, 0.01, 0.0, 0.06, 0.08, 0.04, 0.01, 0.0, 0.25, 0.0, 0.01, 0.11, 0.47, 0.04, 0.24, 0.08, 0.37, 0.04, 0.03, 0.0, 0.11, 0.0, 0.01, 0.06, 0.08, 0.03, 0.0, 0.19, 0.02, 0.14, 0.07, 0.01, 0.0, 0.09], "other_optical_frequencies_cm-1": [69, 92, 101, 118, 133, 144, 158, 169, 190, 217, 232, 248, 261, 287, 297, 304, 311, 343, 356, 359, 362, 363, 364, 370, 372, 380, 381, 382, 403, 405, 414, 416, 417, 424, 428, 437, 453, 469, 479, 480, 485, 492, 506, 538, 545, 554, 575, 578, 637, 663, 668, 768, 774, 776, 780, 935, 937, 957, 1001, 1007, 1010, 1017, 1024, 1053, 1087, 1137, 1272], "highest_polar_longitudinal_frequency_cm-1": 1272}, "measured": ["Measured on Li2Si2O5 (amorphous): refractive index 1.532 (at 589 nm, glass).", "Measured on Li2Si2O5 (phase not stated): refractive index 1.55 (approximate).", "Measured on Li2Si2O5 (phase not stated): refractive index 1.55."], "structure": {"cell": {"a": 5.66, "b": 4.789, "c": 14.639}, "sites": [["Li", "8d", 0.0983, 0.192, 0.0509], ["Si", "8d", 0.0937, 0.3072, 0.8519], ["O", "4c", 0, 0.7568, 0.25], ["O", "8d", 0.0763, 0.2111, 0.5681], ["O", "8d", 0.1495, 0.3561, 0.3614]], "relaxed_in": "r²SCAN", "starting_structure": "a measured one from the Crystallography Open Database"}, "ground_state": {"method": "r²SCAN", "program": "dft", "energy_above_hull_meV_per_atom": 2, "magnetic_order": "none"}, "notes_on_the_results": {"notes": ["Of the 2.73 that the ions add to the mean permittivity, 0.47 comes from the vibration at 416 cm⁻¹ (kinetic energy 51% Li, 37% O and 12% Si), 0.37 from that at 475 cm⁻¹ (47% Li, 35% O and 18% Si) and 0.25 from that at 363 cm⁻¹ (68% Li, 20% O and 12% Si). The polar vibrations' mean frequency, weighted by what each adds and taken over inverse squares, is 466 cm⁻¹. That leaves out those under 291 cm⁻¹, which together add only 0.07.", "The lowest optical vibration's kinetic energy is 57% O and 39% Si, and the highest one's 70% O and 30% Si.", "The structure's symmetry forbids piezoelectricity."]}, "run_times": {"this_property": ["r²SCAN DFPT Γ-point phonons, permittivity and Born charges with their ground state (36 atoms, 24 k-points, further k-points of its own for the field's response): 80 s on 16 vCPUs (Intel Xeon)."]}}